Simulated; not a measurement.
{"formula": "Sr3Ge2B6O16", "space_group": "P-1", "property": "orbital make-up of the electronic states", "method": {"name": "r²SCAN, with Löwdin's projections of the states", "program": "our DFT code", "known_error": "In our tests on 61 crystals, our DFT code and VASP agreed within 0.05 eV on a centre and 1 point on a share nine times in ten, but another choice of orbitals often changes a share by 10 to 60% of itself, and typically moves a centre by 0.1 eV, or by 0.3 for an early metal's d and 0.7 for a metal's p."}, "notes": ["Our DFT code projects the states on free atoms' orbitals, made orthogonal by Löwdin's method, and our own script averages over energy, so counts and shares are approximate.", "A shell's centre is the mean energy of the middle 80% of its filled states, over all its element's atoms, and its marks are the means around their 10% and 90% points. Its count includes its share of the bonds, so a formally empty shell has one too.", "What a shell has below the lowest energy that is counted, as in the 2s bands of N, O and F, is left out, so its count can be short.", "Energies are from the valence-band top, and states are counted down to −12 eV, or −17 for Ge 4s. A shell may have gaps between its marks, so its centre is a mean and needn't be a level. Weight in a distant band can pull a mark far out, and the centre too.", "The shares of the highest filled and the lowest empty state are means over any states that are degenerate with them. Those within 0.3 eV can differ, since a flatter band nearby can outweigh that state.", "The empty d shell of Sr is projected on for the shares, and not for the counts.", "The d shell of Sr is wide enough to take in part of the neighbours' states, so its weight in the filled states can be too high.", "The remaining notes are on the crystal's structure and ground state.", "The gap in r²SCAN is typically 20 to 30% too narrow, by our tests."], "caution": "Some of these results are doubtful; see the notes after them.", "structure": {"cell": {"a": 5.005, "b": 7.344, "c": 8.482, "alpha": 76.51, "beta": 77.21, "gamma": 89.74}, "sites": [["Sr", "1a", 0, 0, 0], ["Sr", "2i", 0.0968, 0.593, 0.7575], ["Ge", "2i", 0.2991, 0.1856, 0.553], ["B", "2i", 0.2706, 0.7422, 0.3043], ["B", "2i", 0.46, 0.3116, 0.9606], ["B", "2i", 0.461, 0.0902, 0.2409], ["O", "2i", 0.0293, 0.3075, 0.6406], ["O", "2i", 0.1869, 0.3216, 0.9884], ["O", "2i", 0.2662, 0.1829, 0.3534], ["O", "2i", 0.2934, 0.9641, 0.6886], ["O", "2i", 0.3307, 0.9347, 0.2044], ["O", "2i", 0.3749, 0.6112, 0.1974], ["O", "2i", 0.387, 0.704, 0.4541], ["O", "2i", 0.4089, 0.7722, 0.9147]], "relaxed_in": "r²SCAN", "starting_structure": "a measured one from the Crystallography Open Database"}, "values": {"filled_shells": {"Ge 4s": {"electrons_per_atom": 0.6, "centre_eV": -8.04, "lower_mark_eV": -9.2, "upper_mark_eV": -4.8}, "Ge 4p": {"electrons_per_atom": 1.0, "centre_eV": -4.75, "lower_mark_eV": -7.0, "upper_mark_eV": -2.0}, "B 2p": {"electrons_per_atom": 1.1, "centre_eV": -5.1, "lower_mark_eV": -7.4, "upper_mark_eV": -2.5}, "O 2p": {"electrons_per_atom": 5.0, "centre_eV": -2.81, "lower_mark_eV": -6.8, "upper_mark_eV": -0.5}}, "shares_within_0.3_eV_of_the_valence_band_top_percent": {"O 2p": 95, "Sr 4d": 3, "the rest": 2}, "shares_within_0.3_eV_of_the_conduction_band_bottom_percent": {"Ge 4s": 23, "O 2p": 16, "Sr 4d": 4, "B 2p": 3, "Ge 4p": 1, "the rest": 53}, "shares_of_the_highest_filled_state_percent": {"O 2p": 96, "Sr 4d": 2, "the rest": 2}, "shares_of_the_lowest_empty_state_percent": {"Ge 4s": 21, "O 2p": 13, "Sr 4d": 4, "B 2p": 2, "the rest": 60}}, "ground_state": {"method": "r²SCAN", "program": "our DFT code", "energy_above_hull_meV_per_atom": 0, "magnetic_order": "none"}, "notes_on_the_results": {"notes": ["The rest of the states lies in shells that aren't named, such as most elements' outer s, or in no orbital, as between the atoms. At the conduction-band bottom it is so large that the named shells are a poor description. Most metals' empty p shells aren't projected on, so their neighbours' counts and shares take in part of that weight."]}, "run_times": {"this_property": ["Our DFT code, r²SCAN single point with density of states, 2 runs (27 atoms, 60 k-points, 672-point k-mesh for the density of states): 84 s to 2.1 min each on 16 vCPUs.", "Of these, the runs added for the analysis of the shells used 22 vCPU-minutes.", "Of these, the runs added for the analysis of the band edges used 34 vCPU-minutes."]}}